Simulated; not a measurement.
{"conductor": "Al3Sc (L12)", "boundary": "Σ5 (210)[001] symmetric tilt boundary", "disorientation_deg": 36.9, "guest": "P in place of Sc", "series": ["The resistance that guests add to the Σ5 (210)[001] symmetric tilt boundary of Al3Sc (L12)", "The resistance that P adds to conductors' grain boundaries"], "method": "Landauer transmission at zero bias between two semi-infinite perfect crystals, from plane-wave PAW DFT in our DFT code, in r²SCAN, PBEsol and LAK (the meta-GGA of Lebeda, Aschebrock and Kümmel), all on one structure. The junction's potential comes from a slab of 106 atoms, with about 15 Å or more of each crystal, k-points that span 38 Å or more, a Gaussian smearing of 0.1 eV and no search for lower electronic states. Each crystal's potential comes from a bulk run of its own. The plane waves fade out smoothly around 330 eV in r²SCAN, 300 eV in PBEsol and 570 eV in LAK. The conductance per area, G, is averaged over the electrons' energies at 300 K, with the atoms at rest, and is summed over 1,092 inequivalent k-points in r²SCAN, which the program refined. With G₁ and G₂ the perfect crystals' ballistic conductances, the specific resistance is 1/G − (1/G₁ + 1/G₂)/2, a formula that takes the arriving electrons' directions to be randomised. 1 fΩ m² is 10⁻¹⁵ Ω m². Those sizes and methods are of the cell with 2.68 guests per nm². The clean boundary has the same cutoffs, in its own repeat.", "structure_found_by": "The clean boundary is flat, ordered and at 0 K. 1,721 trials on interatomic potentials, ranked by the learned potential PET-MAD, proposed its forms, at the crystal's own composition. r²SCAN relaxed the best in a periodic bicrystal, whose boundaries are about 13 Å apart, and this is the lowest that ended soundly, or the simplest that ties with it. It was then set between two perfect crystals at r²SCAN's lattice, which were held at the offset of that bicrystal's grains, and r²SCAN relaxed the 20 Å between them again, in a slab with about 7 Å or more of each. At 0.89 guests per nm², a learned potential proposed the guest's sites, r²SCAN relaxed 2 of them, and the lowest sound one was taken. Each denser cell starts from that site in a smaller repeat, with no new search, so it needn't be the lowest form at its coverage, and whether it would form wasn't calculated. Every cell was relaxed as a bicrystal with guests at one of its two boundaries, whose grains could part and slide, and then between perfect crystals as the clean one was. The guests are an ordered array, and not a random one. The dilute guest had no moment over 0.1 μB, so no cell has spin.", "tests": "On 15 ordered grain boundaries in 11 conductors, 25 Å of each crystal in the slab changed the resistance by at most 0.5%. Relaxing a region about 10 Å thicker around each of those boundaries changed its resistance by at most 2%. As a second code, SIESTA with TBtrans repeated 200 of our smaller ordered boundaries in PBEsol, on the same structures and by the same formula. Of those, 95 had a guest, and 183 were drawn at random. It gave no result on 2 more. Our DFT code's whole resistance differed from SIESTA's by a median 1.3%, and by at most 20%. In seven null tests, in which the guest was the host's own atom in a shaken supercell, the resistance came within 1.5% of the clean boundary's, and our margin for a real change is twice that. Without the refined run, what the guests add in the main method moved by a median 0.2% of the clean boundary's resistance, and by at most 3%, in 51 cells of 19 cases. A null test at copper's coherent twin was then 3.6% off, so without that run the margin is 7% at a boundary that reflects under a tenth.", "lab_check": "We found no usable measurement of what a known amount of an impurity adds to a boundary's resistance. On elemental metals' clean boundaries this method missed its lab check, as in earlier studies, since real polycrystals resisted up to several times as much.", "the_dilute_site": {"about": "In r²SCAN, PBEsol and RPBE, on r²SCAN's structures, scaled to each method's lattice, at a fixed length and at 0 K. A negative energy favours the boundary over the guest's lowest such site in the bulk. In 20 tests, twice the area moved such an energy by about 0.04 eV on average (3 to 6% of the mean size), and by 0.2 eV at most. The lab check above isn't of these energies.", "sort": "in place of Sc", "distance_from_the_boundary's_plane_A": 1.22, "segregation_energy_eV": {"r²SCAN": -1.46, "PBEsol": -1.34, "RPBE": -1.21}}, "by_coverage": [{"guests_per_nm2": 0.89, "guests'_spacing_along_their_rows_and_between_those_A": [9.1, 12.3], "doubts": ["Some of these results are doubtful; see the notes after them."], "results": {"r²SCAN": {"specific_resistance_fOhm_m2": 1.95, "conductance_per_fOhm_m2": 0.271, "perfect_crystal's_ballistic_conductance_per_fOhm_m2": 0.576, "percent_of_channels_reflected": 52.9, "program's_estimate_of_the_k_sum's_error_in_the_conductance_percent": 0.9}, "PBEsol": {"specific_resistance_fOhm_m2": 1.88, "conductance_per_fOhm_m2": 0.277, "perfect_crystal's_ballistic_conductance_per_fOhm_m2": 0.579, "percent_of_channels_reflected": 52.1, "program's_estimate_of_the_k_sum's_error_in_the_conductance_percent": 1.0}, "LAK": {"specific_resistance_fOhm_m2": 1.98, "conductance_per_fOhm_m2": 0.2685, "perfect_crystal's_ballistic_conductance_per_fOhm_m2": 0.574, "percent_of_channels_reflected": 53.3, "program's_estimate_of_the_k_sum's_error_in_the_conductance_percent": 0.8}}, "clean_boundary's_specific_resistance_fOhm_m2": {"r²SCAN": 1.54, "PBEsol": 1.48, "LAK": 1.56}, "added_resistance_fOhm_m2": {"r²SCAN": 0.42, "PBEsol": 0.4, "LAK": 0.42}, "added_as_percent_of_the_clean": {"r²SCAN": 27, "PBEsol": 27, "LAK": 27}, "agreement": "All 3 methods with a value have it raise the resistance, by 27%.", "in_r²SCAN": {"guest's_neighbours_within_1.25_times_its_shortest_bonds_A": {"Al": [2.53, 2.53, 2.54, 2.54, 2.62, 2.62], "Sc": [2.74, 2.74]}, "widening_over_the_clean_boundary_A": 0.04, "grains'_slide_from_the_start_A": 0.05, "largest_change_in_a_distance_under_3.5_A_from_the_start_A": 0.03, "guest's_Bader_charge_e": "left out, as the program doubted its basins"}, "notes_on_the_results": {"doubts": ["In r²SCAN and PBEsol and LAK this cell or the clean one lacks the second, refined self-consistent run, so their difference is less sure."]}}, {"guests_per_nm2": 2.68, "guests'_spacing_along_their_rows_and_between_those_A": [4.1, 9.1], "doubts": ["Some of these results are doubtful; see the notes after them."], "results": {"r²SCAN": {"specific_resistance_fOhm_m2": 1.91, "conductance_per_fOhm_m2": 0.2742, "perfect_crystal's_ballistic_conductance_per_fOhm_m2": 0.575, "percent_of_channels_reflected": 52.3, "program's_estimate_of_the_k_sum's_error_in_the_conductance_percent": 0.7}, "PBEsol": {"specific_resistance_fOhm_m2": 1.87, "conductance_per_fOhm_m2": 0.2776, "perfect_crystal's_ballistic_conductance_per_fOhm_m2": 0.578, "percent_of_channels_reflected": 52.0, "program's_estimate_of_the_k_sum's_error_in_the_conductance_percent": 0.7}, "LAK": {"specific_resistance_fOhm_m2": 1.93, "conductance_per_fOhm_m2": 0.272, "perfect_crystal's_ballistic_conductance_per_fOhm_m2": 0.574, "percent_of_channels_reflected": 52.6, "program's_estimate_of_the_k_sum's_error_in_the_conductance_percent": 0.8}}, "clean_boundary's_specific_resistance_fOhm_m2": {"r²SCAN": 1.54, "PBEsol": 1.48, "LAK": 1.56}, "added_resistance_fOhm_m2": {"r²SCAN": 0.37, "PBEsol": 0.39, "LAK": 0.37}, "added_as_percent_of_the_clean": {"r²SCAN": 24, "PBEsol": 27, "LAK": 24}, "agreement": "All 3 methods with a value have it raise the resistance, by 24% to 27%.", "in_r²SCAN": {"guest's_neighbours_within_1.25_times_its_shortest_bonds_A": {"Al": [2.54, 2.54, 2.6, 2.6, 2.64, 2.64], "Sc": [2.74, 2.75]}, "widening_over_the_clean_boundary_A": 0.08, "grains'_slide_from_the_start_A": 0.15, "largest_change_in_a_distance_under_3.5_A_from_the_start_A": 0.17, "guest's_Bader_charge_e": -2.38}, "notes_on_the_results": {"doubts": ["In r²SCAN and PBEsol and LAK this cell or the clean one lacks the second, refined self-consistent run, so their difference is less sure."]}}], "the_boundary": {"about": "In r²SCAN, for the clean boundary in the periodic bicrystal. A bond joins unlike atoms within 3.61 Å. An atom is disturbed if its neighbours lie, as a root mean square, over a tenth of the shortest bond from their places in either grain.", "lattice_constants_A": [4.087, 4.087, 4.087], "energy_J_m2": 0.9, "excess_volume_A3_per_A2": 0.41, "repeat's_area_A2": 37.3, "the_boundary's_plane_is": "a glide plane", "disturbed_atoms_per_nm2": 26.8, "net_bonds_missing_per_nm2": 0.0, "shortest_distances_A": {"bicrystal": {"Al–Al": 2.56, "Al–Sc": 2.85, "Sc–Sc": 4.0}, "bulk": {"Al–Al": 2.89, "Al–Sc": 2.89, "Sc–Sc": 4.09}}}, "structure_at_2.68_guests_per_nm2": {"guest's_place_among_the_atoms_between_counted_from_0": 18, "repeat_in_the_plane_A": [[4.0866, 0.0, 0.0], [0.0, 9.1379, 0.0]], "lower_crystal": {"fills_the_heights_below_A": 3.418, "vectors_A": [[4.0866, 0.0, 0.0], [0.0, 9.1379, 0.0], [0.0, -3.6552, 1.8276]], "atoms_A": [["Sc", 0.0, 1.392, 4.789], ["Al", 2.044, -0.436, 5.703], ["Al", 2.044, 2.306, 6.617], ["Al", 0.0, 0.478, 7.53]]}, "atoms_between_A": [["Al", 0.0, 7.792, 3.874], ["Al", 2.044, 3.216, 3.892], ["Al", 2.043, 5.957, 4.786], ["Sc", 0.0, 1.386, 4.814], ["Al", 0.0, 4.126, 5.71], ["Al", 2.043, 8.702, 5.714], ["Sc", 0.0, 6.867, 6.583], ["Al", 2.043, 2.319, 6.64], ["Al", 2.043, 5.064, 7.537], ["Al", 0.0, 0.451, 7.645], ["Sc", 0.0, 3.256, 8.458], ["Al", 2.043, 7.83, 8.464], ["Al", 0.0, 6.024, 9.319], ["Al", 2.043, 1.37, 9.348], ["Al", 2.043, 4.139, 10.38], ["Al", 2.043, 6.846, 10.914], ["Al", 0.0, 2.273, 11.218], ["Al", 2.044, 0.398, 11.761], ["P", 0.0, 7.934, 11.96], ["Sc", 0.0, 5.22, 12.367], ["Al", 2.044, 2.883, 12.999], ["Al", 2.044, 7.513, 13.576], ["Sc", 0.001, 0.551, 14.075], ["Al", 2.044, 5.019, 14.493], ["Al", 0.001, 6.742, 15.268], ["Al", 2.044, 2.1, 15.479], ["Al", 2.044, 8.575, 16.125], ["Sc", 0.001, 3.983, 16.207], ["Al", 0.001, 1.214, 17.069], ["Al", 2.044, 5.818, 17.13], ["Sc", 0.001, 7.634, 18.034], ["Al", 2.044, 3.077, 18.051], ["Al", 2.044, 0.332, 18.925], ["Al", 0.001, 4.891, 18.948], ["Sc", 0.001, 2.148, 19.853], ["Al", 2.044, 6.734, 19.861], ["Al", 0.001, 8.557, 20.766], ["Al", 2.044, 3.979, 20.786], ["Al", 2.044, 1.242, 21.686], ["Sc", 0.001, 5.815, 21.687], ["Al", 0.001, 3.067, 22.603], ["Al", 2.044, 7.642, 22.594]], "upper_crystal": {"fills_the_heights_above_A": 23.063, "vectors_A": [[-4.0866, 0.0, 0.0], [0.0, -9.1379, 0.0], [0.0, 3.6552, 1.8276]], "atoms_A": [["Sc", 4.088, 7.64, 18.037], ["Al", 2.044, 9.468, 18.951], ["Al", 2.044, 6.727, 19.865], ["Al", 4.088, 8.554, 20.778]]}}, "run_times": ["r²SCAN relaxation between two leads, in our DFT code (74 atoms): 8 s on one H200.", "r²SCAN relaxation of a bicrystal and its third vector, in our DFT code (168 atoms): 65 s on 32 vCPUs (AMD EPYC).", "r²SCAN relaxation of a bicrystal and its third vector, in our DFT code (168 atoms): 9 s on one H200.", "r²SCAN relaxation between two leads, in our DFT code (222 atoms): 16 s on one H100.", "r²SCAN transmission in our DFT code, 2 runs (106 to 318 atoms): 85 to 295 s each on one H100.", "PBEsol transmission in our DFT code, 2 runs (106 to 318 atoms): 83 to 272 s each on one H100.", "LAK transmission in our DFT code, 2 runs (106 to 318 atoms): 119 to 543 s each on one H100.", "r²SCAN transmission in our DFT code (106 atoms): 943 s on 32 vCPUs (Intel Xeon).", "PBEsol transmission in our DFT code (106 atoms): 257 s on 32 vCPUs (AMD EPYC).", "LAK transmission in our DFT code (106 atoms): 768 s on 32 vCPUs (AMD EPYC).", "r²SCAN relaxation of a bicrystal and its third vector, in our DFT code, 2 runs (56 atoms): 24 to 27 s each on 16 vCPUs (AMD EPYC).", "r²SCAN relaxation between two leads, in our DFT code (74 atoms): 48 s on 32 vCPUs (Intel Xeon)."]}